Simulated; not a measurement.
{"formula": "NaCuO", "space_group": "I4/mmm", "property": "pair of antisites", "of": {"defect": "Cu and Na on each other's sites", "charge": 0}, "method": {"name": "r²SCAN supercell, relaxed in a fixed cell", "program": "dft", "known_error": "It wasn't checked against measurement; in our tests larger cells changed it by up to 0.52 eV, and may change it by more where the two atoms aren't neighbours or leave their sites."}, "notes": ["Two nearby atoms of unlike elements, from among Cu and Na, were exchanged in a supercell of 96 atoms that repeats every 12.4 Å, and all atoms were relaxed in the fixed cell.", "Only the neutral defect was calculated, though in a crystal with a gap a charged one may cost less.", "The remaining notes are on the crystal's structure and ground state.", "r²SCAN puts Cu's and Ag's filled d levels too high, so such a compound's gap is typically 0.8 to 1.5 eV too narrow, and can close."], "values": {"energy_to_exchange_two_nearby_atoms_eV": 1.64}, "structure": {"cell": {"a": 8.748, "c": 4.665}, "sites": [["Na", "8i", 0.3268, 0, 0], ["Cu", "8h", 0.3511, 0.3511, 0], ["O", "8j", 0.2052, 0.5, 0]], "relaxed_in": "r²SCAN", "starting_structure": "a measured one from the Crystallography Open Database"}, "ground_state": {"method": "r²SCAN", "program": "dft", "energy_above_hull_meV_per_atom": 0, "magnetic_order": "none"}, "notes_on_the_results": {"notes": ["The cheapest pair is Cu–Na (3.09 Å), whose exchange takes 1.64 eV.", "The mean distance to the atoms that were nearest to each site goes from 1.82 to 2.13 Å with Na on Cu's site (2 O) and from 2.35 to 2.25 Å with Cu on Na's site (4 O, which end at 1.92 to 2.79 Å). Those atoms are each site's nearest before the swap, and needn't be so afterwards. The distances that shorten by 0.4 Å or more, to under 3.6 Å, are 2 Cu–O from 2.35 to 1.93 Å, 1 Cu–O from 3.89 to 3.45 Å and 1 O–O from 3.45 to 3.04 Å.", "The crystal's gap in r²SCAN is 1.67 eV, and the swap leaves no level deep in it, and no free electrons or holes. Its filled levels lie up to about 0.1 eV above the valence band.", "A learned potential (PET-OMat) gave DFT its first guesses, and found no other low minimum by pushing the atoms around this pair, leaving aside any in which it goes back. Also relaxed: Cu–Na (3.08 Å), 0.16 eV higher."]}, "run_times": {"this_property": ["The learned potential PET-OMat, relaxations of a supercell with an antisite pair (96 atoms, 2 defect positions): 84 s on 16 vCPUs (AMD EPYC).", "r²SCAN relaxation in a fixed cell, 3 runs (96 atoms, 9 k-points, 5 steps): 90 s to 1.9 min each on 16 vCPUs (Intel Xeon), summing to 5.0 min.", "r²SCAN single point, 5 runs (96 atoms): from 88 s to 2.5 min (both of those: 9 k-points, spin-polarised) on 16 vCPUs (Intel Xeon), summing to 9.8 min.", "r²SCAN single point, 2 runs (12 atoms): 23 s (72 k-points) and 51 s (128 k-points) on 4 vCPUs (Intel Xeon).", "Together these used 4.4 vCPU-hours.", "Its runs, timed or not, include those on the perfect crystal."]}}